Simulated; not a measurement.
{"formula": "SrCu4Ag", "space_group": "F-43m", "property": "optical response and colour of a metal", "method": {"name": "r²SCAN", "program": "dft", "known_error": "In our tests on 21 metals, its reflectance near 633 nm missed the measured one by 4 percentage points in the median, but by 19 to 28 in copper, TiN and AuAl₂, and in an earlier test by 38 in VN."}, "notes": ["The spectrum is that of independent particles, without local fields or spin–orbit coupling. The free electrons' damping isn't calculated, but taken as 0.1 eV. The transitions between bands are smeared by 0.1 eV, and their lifetimes, which would smooth peaks and dips, are left out.", "A reflectance is a flat surface's at normal incidence, and the colour is that of its mirror reflection in daylight. They and ε are means over polarisations. The film is free-standing and has that mean ε, and the sunlight is AM1.5G. The sphere is far smaller than the wavelength, and a value for a range is a mean over photon energy. The dip is the lowest clear local minimum from 390 to 750 nm, and its place is only rough.", "r²SCAN puts the filled d bands of Cu too high, so any transitions from them begin too low, in a true metal by some tenths of an eV.", "The lowest plasmon is taken as the first energy at which ε₁ rises through zero with an ε₂ under 2, or under 5 if that zero is sharp. The strongest peak of energy loss can lie far higher. Over 8 eV ε₁ often grazes zero, so the plasmon can be many eV wide, and another zero could have counted. Its energy hasn't been tested against measurement."], "values": {"unscreened_plasma_energy_of_free_electrons_eV": 4.59, "lowest_plasmon_eV": 9.4, "interband_onset_eV": null, "reflectance_percent": {"450 nm": 58, "550 nm": 58, "633 nm": 58, "650 nm": 61}, "permittivity_at_633_nm": {"ε1": -6.0, "ε2": 11}, "dip_in_reflectance": {"wavelength_nm": 500, "reflectance_percent": 53}, "interband_ε2": {"0.5 eV": 57, "0.75 eV": 42, "1 eV": 35, "1.25 eV": 35, "1.5 eV": 18, "2 eV": 11, "3 eV": 7.3, "5 eV": 4.2}, "plasmonic_quality_−ε1/ε2_at_633_nm": 0.54, "colour_CIELAB": {"L*": 80, "a*": 1, "b*": 0, "C*": 1}, "sunlight_absorbed_by_an_opaque_piece_percent": 34, "daylight_through_a_10_nm_film_percent": 33, "absorption_of_a_small_sphere_in_water_um2_per_um3": {"400 to 700 nm": 24, "700 to 1350 nm": 4.6}, "mean_interband_ε2_from_800_to_2500_nm": 36}, "structure": {"cell": {"a": 7.268}, "sites": [["Sr", "4a", 0, 0, 0], ["Cu", "16e", 0.6232, 0.6232, 0.6232], ["Ag", "4c", 0.25, 0.25, 0.25]], "relaxed_in": "r²SCAN", "starting_structure": "a calculated one from the Alexandria database"}, "ground_state": {"method": "r²SCAN", "program": "dft", "energy_above_hull_meV_per_atom": 107, "magnetic_order": "none"}, "notes_on_the_results": {"notes": ["With the transitions between bands, the lowest plasmon lies at 9.40 eV, where the mean ε₁ rises through zero and ε₂, with the free electrons' part, is 1.5.", "The mean ε₂ of the transitions between bands is already over 1 at 0.3 eV, the lowest energy that is looked at, so no onset is given. A clear window, in which it stays under 1 just above the plasmon, is looked for only where the plasmon lies under 5 eV.", "The absorption of a small sphere of it in water has no strong, clear peak between 0.5 and 5 eV, but rises to 96 μm² per μm³ by 5 eV. The sphere's plasmon needs ε₁ near −3.5 and a small ε₂.", "The remaining notes are on the crystal's structure and ground state.", "Another structure of this formula, one from the Materials Project in space group Cmmm, lies 73 meV per atom below the crystal."]}, "run_times": {"this_property": ["r²SCAN single point with independent-particle optics (6 atoms, 9×9×9 k-mesh, 89 bands, k·p interpolation between the k-points): 50 s on 4 vCPUs (Intel Xeon)."]}}